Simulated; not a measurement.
{"formula": "Sc2TiAlN", "space_group": "P4/mmm", "property": "magnetic ground state among collinear orders", "method": {"name": "r²SCAN", "program": "dft", "known_error": "On metals with no moment on V to Ni or in an f shell in our tests, it told rightly whether a magnet has a net moment or is an antiferromagnet in 4 of 7, gave moments to 7 of 18 that have no magnetic order, and made weak magnets' moments several times too large. Its competing phases and elements may have used any of our builds. Put on one zero, their energies agreed within 0.13 meV per atom in nine of ten, but about one magnetic run in fifty ended in another state."}, "notes": ["The moments are spins alone, and a site's is that within a sphere whose radius is about 0.4 of its atom's shortest bond."], "caution": "Some of these results are doubtful; see the notes after them.", "structure": {"cell": {"a": 4.408, "c": 4.123}, "sites": [["Sc", "2e", 0, 0.5, 0.5], ["Ti", "1a", 0, 0, 0], ["Al", "1c", 0.5, 0.5, 0], ["N", "1b", 0, 0, 0.5]], "relaxed_in": "r²SCAN", "starting_structure": "a calculated one from the Alexandria database"}, "values": {"magnetic_order": "antiferromagnetic", "kind_of_order_is_decided_in_this_method": true, "net_moment_μB_per_formula_unit": 0.0, "site_moments_μB": {"Ti": [0.35, -0.35]}, "list_of_orders": [{"order": "the ground state's order (spins opposed in none of the Ti–Ti pairs at 4.14 Å and all at 4.39 Å)", "energy_meV_per_magnetic_atom": -13.9}, {"order": "spins opposed in all of the Ti–Ti pairs at 4.14 Å and all at 4.39 Å", "energy_meV_per_magnetic_atom": -12.3}, {"order": "spins opposed in half of the Ti–Ti pairs at 4.14 Å and all at 4.39 Å", "energy_meV_per_magnetic_atom": -5.2}, {"order": "spins opposed in none of the Ti–Ti pairs at 4.14 Å and half at 4.39 Å", "energy_meV_per_magnetic_atom": -4.7}, {"order": "no moments", "energy_meV_per_magnetic_atom": 0}]}, "ground_state": {"method": "r²SCAN", "program": "dft", "energy_above_hull_meV_per_atom": 52}, "notes_on_the_results": {"notes": ["By their coarse meshes of k-points, the list's energies can be several meV off.", "Spins are parallel out to 4.12 Å, and opposed in all of the Ti–Ti pairs at 4.41 Å and in all at 6.04 Å. The spins form alternating (110) layers, 3.1 Å apart. The pairs that N bridges at over 140° are Ti–N–Ti at 4.12 Å (180°), all parallel. Only some starts reach its moments, and DFT often gives such a metal moments that the real one lacks, so this one's may not be real.", "This is the lowest state found from nine collinear starts. The list's distances and energies, per Ti, are from rougher runs with fewer k-points, on the structure relaxed from parallel spins. With the two compared states relaxed and with the full k-points, this state lies 13.3 meV per Ti below the state without moments."]}}